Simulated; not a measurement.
{"material": "amorphous Ge₀.₈Ba₀.₂O₁.₈ on GaN", "family": "amorphous insulators on GaN and silicon carbide", "design": {"channel": "GaN", "host": "Ge", "guest": "Ba", "share": 0.2, "nitrogen": 0}, "what": "one cell of amorphous Ge₀.₈Ba₀.₂O₁.₈", "formula": "Ba8Ge32O72", "method": "Quenched from the melt with the learned potential PET-MAD, which also gave the vibrations, and relaxed with its cell in r²SCAN (our DFT code). The gap with vibrations is from one snapshot, so its difference from the gap at rest is noisy. A gap is at Γ. It passes over one filled level for every 20 anions, and up to as many empty ones that are spread over fewer than ten atoms. The optical permittivity is from r²SCAN in VASP.", "check_against_measurements": {"summary": "Barriers for holes were compared with 18 photoemission values from three groups, mostly of simple oxides on GaN. A change of insulator within one group's values was 0.63 eV off, against 1.03 eV for predicting no change, but among the metal oxides alone it was hardly better than predicting no change. Barriers for electrons failed the same check (1.6 eV off, no better than no change), and oxynitrides, the interface's own dipole and the other properties are unchecked.", "properties": {"barrier for holes": {"bar": "missed, with an error in a change of 0.63 eV, where 0.5 was allowed and predicting no change gives 1.03", "least_change_taken_as_resolved": "0.65 eV"}}, "failed": {"barrier for electrons": "an error in a change of 1.63 eV, against a bar of 0.50 and 1.60 for predicting no change"}}, "known_limit": "Against 12 measured cases on GaN and SiC, ten of this method's conduction edges were within about 0.8 eV, as often high as low. MgO's was about 3 eV too low, and that of an oxide of Al and Ti 1.5 eV too high. So a change in the barrier for electrons between insulators was no better than predicting none.", "caveats": ["By our own rule, a cell is partly crystallised if its cations' strongest Bragg peak is over half a perfect crystal's. Glassy ones have 0.15 to 0.4 of it, and some lie between.", "The hybrid's gaps of these glasses can miss those of real films by about 2 eV either way. Silica's is 9.9 eV against a measured 8.9 (Afanas'ev and Stesmans, 2000), and MgO's barriers on GaN are 2.3 eV for holes and 0.1 for electrons, against a measured 1.2 and 2.8 (Supardan and colleagues, 2019)."], "quench_ps": 13.8, "partly_crystallised": false, "density_g_cm3": 4.314, "optical_permittivity_zz": 2.838, "gap_ev": {"r2scan": 3.117, "hse06": 4.255, "dielectric_dependent_pbe0": 6.039, "dielectric_dependent_pbe0_with_vibrations": 5.852}, "cations": {"Ba": {"anions_around": 6.75, "median_bond_angstrom": 2.825}, "Ge": {"anions_around": 4.219, "median_bond_angstrom": 1.767}}, "largest_force_left_ev_angstrom": 0.052, "structure_from_learned_potential": {"lattice_angstrom": [[12.268, 0.0, 0.0], [0.0, 12.268, 0.0], [0.0, 0.0, 12.268]], "sites_fractional": [["Ge", 0.8912, 0.6631, 0.0331], ["Ba", 0.9526, 0.1619, 0.4594], ["O", 0.0466, 0.8263, 0.1335], ["Ge", 0.9287, 0.8968, 0.1004], ["O", 0.1237, 0.1035, 0.0627], ["O", 0.0382, 0.7816, 0.3467], ["Ge", 0.4046, 0.7825, 0.7214], ["Ge", 0.3203, 0.044, 0.3336], ["Ge", 0.7983, 0.2441, 0.0275], ["O", 0.124, 0.514, 0.5387], ["Ge", 0.511, 0.4308, 0.3718], ["O", 0.0987, 0.5934, 0.7394], ["O", 0.4152, 0.5881, 0.9566], ["O", 0.5437, 0.2398, 0.0903], ["O", 0.4243, 0.111, 0.8763], ["O", 0.761, 0.329, 0.1366], ["O", 0.4306, 0.6468, 0.2094], ["O", 0.5023, 0.8984, 0.4593], ["O", 0.3517, 0.9106, 0.7763], ["Ge", 0.8548, 0.4136, 0.5773], ["O", 0.9761, 0.0164, 0.6693], ["O", 0.7638, 0.1489, 0.3107], ["O", 0.2129, 0.036, 0.2398], ["Ge", 0.1578, 0.5053, 0.4001], ["O", 0.7511, 0.112, 0.0683], ["Ge", 0.2891, 0.3006, 0.3119], ["O", 0.6234, 0.321, 0.7112], ["O", 0.5883, 0.8004, 0.2941], ["O", 0.5293, 0.571, 0.3937], ["O", 0.8697, 0.1623, 0.8144], ["O", 0.739, 0.3083, 0.9134], ["Ge", 0.5473, 0.9418, 0.3253], ["Ge", 0.7564, 0.0545, 0.2016], ["Ge", 0.9888, 0.1409, 0.7343], ["O", 0.2868, 0.9757, 0.4559], ["O", 0.0284, 0.1801, 0.2748], ["Ge", 0.3894, 0.0527, 0.7522], ["Ge", 0.0117, 0.117, 0.9755], ["O", 0.6901, 0.217, 0.5128], ["Ba", 0.4878, 0.3203, 0.8971], ["Ba", 0.878, 0.8552, 0.8034], ["Ge", 0.5532, 0.6661, 0.2855], ["O", 0.5858, 0.4573, 0.0642], ["O", 0.891, 0.8919, 0.4803], ["O", 0.6492, 0.9187, 0.8028], ["O", 0.1952, 0.6126, 0.9357], ["Ba", 0.2345, 0.3138, 0.6455], ["O", 0.3246, 0.7975, 0.5916], ["O", 0.2831, 0.1121, 0.6839], ["Ge", 0.631, 0.3379, 0.5704], ["Ba", 0.1609, 0.927, 0.6523], ["O", 0.6963, 0.9754, 0.4235], ["O", 0.05, 0.2312, 0.6457], ["O", 0.9494, 0.9855, 0.9874], ["Ba", 0.2174, 0.893, 0.0206], ["Ge", 0.3696, 0.8563, 0.4723], ["O", 0.5365, 0.0947, 0.3648], ["Ge", 0.0942, 0.6744, 0.8566], ["Ge", 0.032, 0.5935, 0.6154], ["O", 0.7312, 0.7075, 0.8157], ["Ge", 0.4707, 0.7195, 0.973], ["O", 0.6189, 0.377, 0.2914], ["O", 0.8411, 0.7991, 0.0397], ["O", 0.9222, 0.3694, 0.4635], ["O", 0.3217, 0.1808, 0.382], ["O", 0.2012, 0.6949, 0.1896], ["O", 0.5074, 0.3659, 0.5008], ["O", 0.9078, 0.53, 0.6388], ["O", 0.8713, 0.9693, 0.2081], ["O", 0.7383, 0.8055, 0.6246], ["Ge", 0.6561, 0.581, 0.0788], ["Ge", 0.1378, 0.1525, 0.1975], ["O", 0.4077, 0.8296, 0.0303], ["O", 0.0152, 0.7283, 0.5699], ["O", 0.0631, 0.5597, 0.3113], ["O", 0.7901, 0.5636, 0.0355], ["O", 0.318, 0.6736, 0.7596], ["Ge", 0.3092, 0.671, 0.2805], ["O", 0.1009, 0.8137, 0.8402], ["Ge", 0.7609, 0.913, 0.5384], ["Ba", 0.5441, 0.0064, 0.0114], ["O", 0.6586, 0.1408, 0.8092], ["Ge", 0.6152, 0.3416, 0.1506], ["O", 0.4181, 0.9716, 0.2566], ["Ge", 0.9365, 0.7572, 0.4472], ["O", 0.5065, 0.0466, 0.663], ["O", 0.0776, 0.1212, 0.8508], ["O", 0.9602, 0.6295, 0.154], ["O", 0.9624, 0.6502, 0.9123], ["Ge", 0.663, 0.1208, 0.4139], ["O", 0.9401, 0.2305, 0.0245], ["O", 0.5981, 0.7005, 0.0349], ["Ge", 0.6362, 0.0337, 0.719], ["O", 0.4002, 0.387, 0.2926], ["O", 0.8354, 0.3097, 0.675], ["O", 0.3242, 0.7863, 0.3578], ["O", 0.32, 0.4366, 0.8118], ["Ge", 0.6369, 0.7775, 0.7439], ["O", 0.5046, 0.7616, 0.8398], ["O", 0.6647, 0.6006, 0.2212], ["Ba", 0.846, 0.4873, 0.3021], ["O", 0.2325, 0.2639, 0.1867], ["O", 0.6353, 0.9816, 0.2061], ["Ge", 0.0621, 0.6987, 0.2322], ["O", 0.8486, 0.6587, 0.4109], ["O", 0.1929, 0.3644, 0.3992], ["O", 0.5287, 0.7713, 0.6476], ["Ge", 0.7531, 0.2497, 0.7789], ["O", 0.7446, 0.0304, 0.624], ["O", 0.7189, 0.4433, 0.532], ["Ge", 0.3112, 0.5683, 0.8577], ["O", 0.2836, 0.5666, 0.3745]]}, "structure_after_r2scan": {"lattice_angstrom": [[12.674, -0.314, 0.655], [-0.314, 11.357, 0.199], [0.655, 0.199, 12.279]], "sites_fractional": [["Ge", 0.9042, 0.6706, 0.0401], ["Ba", 0.9657, 0.165, 0.4384], ["O", 0.0614, 0.8327, 0.1226], ["Ge", 0.9547, 0.9161, 0.0958], ["O", 0.1636, 0.2, 0.0294], ["O", 0.0397, 0.8119, 0.3352], ["Ge", 0.3933, 0.7687, 0.7073], ["Ge", 0.2966, 0.0401, 0.3097], ["Ge", 0.8122, 0.266, 0.0218], ["O", 0.1297, 0.5327, 0.5291], ["Ge", 0.5035, 0.4196, 0.3995], ["O", 0.1055, 0.6068, 0.7352], ["O", 0.4025, 0.5601, 0.9611], ["O", 0.5511, 0.2205, 0.0934], ["O", 0.4217, 0.0896, 0.8885], ["O", 0.7548, 0.3414, 0.1362], ["O", 0.4178, 0.601, 0.205], ["O", 0.4668, 0.9025, 0.4453], ["O", 0.3491, 0.9014, 0.768], ["Ge", 0.869, 0.4416, 0.5814], ["O", 0.9715, 0.9601, 0.7529], ["O", 0.7771, 0.1553, 0.3058], ["O", 0.2207, 0.051, 0.1971], ["Ge", 0.0923, 0.4733, 0.4059], ["O", 0.7785, 0.1156, 0.0625], ["Ge", 0.2644, 0.3189, 0.3403], ["O", 0.6468, 0.3199, 0.7188], ["O", 0.5296, 0.8091, 0.2622], ["O", 0.5248, 0.5736, 0.3987], ["O", 0.8677, 0.1639, 0.8213], ["O", 0.7537, 0.3289, 0.9114], ["Ge", 0.5264, 0.9587, 0.3146], ["Ge", 0.7691, 0.0572, 0.1983], ["Ge", 0.9801, 0.1114, 0.7475], ["O", 0.2528, 0.9286, 0.4116], ["O", 0.0406, 0.1943, 0.2431], ["Ge", 0.4047, 0.0509, 0.7554], ["Ge", 0.0431, 0.1784, 0.9729], ["O", 0.7089, 0.2263, 0.5035], ["Ba", 0.4936, 0.32, 0.9033], ["Ba", 0.8544, 0.7666, 0.788], ["Ge", 0.5235, 0.6601, 0.2769], ["O", 0.5853, 0.4573, 0.0635], ["O", 0.9009, 0.9224, 0.4896], ["O", 0.6454, 0.8923, 0.8053], ["O", 0.186, 0.5686, 0.9344], ["Ba", 0.2191, 0.3064, 0.6622], ["O", 0.3084, 0.7888, 0.5923], ["O", 0.3114, 0.1217, 0.69], ["Ge", 0.6521, 0.342, 0.5782], ["Ba", 0.165, 0.9429, 0.6611], ["O", 0.6951, 0.9718, 0.443], ["O", 0.0492, 0.1599, 0.6231], ["O", 0.0099, 0.0283, 0.0065], ["Ba", 0.2408, 0.9327, 0.9959], ["Ge", 0.3442, 0.8271, 0.4556], ["O", 0.549, 0.1087, 0.3686], ["Ge", 0.1124, 0.6667, 0.865], ["Ge", 0.051, 0.6185, 0.6146], ["O", 0.6793, 0.6444, 0.7892], ["Ge", 0.4587, 0.7055, 0.9678], ["O", 0.592, 0.3674, 0.2933], ["O", 0.8731, 0.8199, 0.0241], ["O", 0.9517, 0.4098, 0.4626], ["O", 0.2779, 0.1663, 0.3846], ["O", 0.2019, 0.7005, 0.1924], ["O", 0.5317, 0.3691, 0.5296], ["O", 0.9191, 0.5606, 0.6492], ["O", 0.8731, 0.9627, 0.2078], ["O", 0.7308, 0.794, 0.6219], ["Ge", 0.6522, 0.5951, 0.069], ["Ge", 0.1621, 0.1904, 0.1738], ["O", 0.398, 0.8185, 0.0311], ["O", 0.0319, 0.7612, 0.5645], ["O", 0.0344, 0.5732, 0.3217], ["O", 0.7868, 0.5881, 0.026], ["O", 0.318, 0.6381, 0.7518], ["Ge", 0.2899, 0.6275, 0.268], ["O", 0.1398, 0.8141, 0.8581], ["Ge", 0.7669, 0.9213, 0.5473], ["Ba", 0.5543, 0.9961, 0.0227], ["O", 0.6642, 0.135, 0.8328], ["Ge", 0.6119, 0.3349, 0.151], ["O", 0.4186, 0.0036, 0.2412], ["Ge", 0.9495, 0.7819, 0.4513], ["O", 0.5311, 0.0537, 0.6741], ["O", 0.0789, 0.1771, 0.8324], ["O", 0.9501, 0.6368, 0.1648], ["O", 0.9782, 0.6326, 0.9214], ["Ge", 0.6718, 0.1213, 0.4134], ["O", 0.9509, 0.2823, 0.0151], ["O", 0.5874, 0.7084, 0.0134], ["Ge", 0.6465, 0.0287, 0.7361], ["O", 0.3711, 0.3765, 0.4064], ["O", 0.8542, 0.3167, 0.6689], ["O", 0.3274, 0.6997, 0.3827], ["O", 0.3232, 0.3959, 0.8196], ["Ge", 0.613, 0.7525, 0.7322], ["O", 0.4827, 0.7438, 0.8274], ["O", 0.6481, 0.6191, 0.2104], ["Ba", 0.8138, 0.5159, 0.3146], ["O", 0.2616, 0.2993, 0.1993], ["O", 0.6442, 0.9851, 0.2115], ["Ge", 0.0618, 0.7095, 0.2304], ["O", 0.8535, 0.6777, 0.4373], ["O", 0.1389, 0.3266, 0.4218], ["O", 0.5199, 0.7654, 0.6323], ["Ge", 0.7641, 0.2547, 0.7845], ["O", 0.7597, 0.0406, 0.6382], ["O", 0.744, 0.4605, 0.5335], ["Ge", 0.3095, 0.5357, 0.8634], ["O", 0.2262, 0.4923, 0.3174]]}, "run_times": ["r²SCAN and HSE06 on the channel's crystal in our DFT code (4 atoms): 11 s on 16 vCPUs (Intel Xeon).", "melt, quench and vibrations of the glass with PET-MAD, 6 runs (112 atoms): 1,061 to 2,265 s each on 4 vCPUs (AMD EPYC, Intel Xeon).", "r²SCAN relaxation of the glass in our DFT code, 6 runs (112 atoms): 229 to 1,703 s each on 16 vCPUs (Intel Xeon).", "levels of the glass in our DFT code, once with HSE06 and twice with dielectric-dependent PBE0, 6 runs (112 atoms): 592 to 1,079 s each on 16 vCPUs (Intel Xeon).", "melt and quench of the insulator on the channel with PET-MAD, 10 runs (289 atoms): 813 to 1,792 s each on 16 vCPUs (AMD EPYC, Intel Xeon).", "r²SCAN relaxation of the stack in our DFT code, 10 runs (379 atoms): 456 to 1,455 s each on 16 vCPUs (Intel Xeon)."]}